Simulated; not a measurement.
{"formula": "RuIrGe2", "space_group": "Pmc2_1", "property": "electric field gradients and quadrupole couplings", "method": {"name": "r²SCAN", "program": "dft", "known_error": "These runs use's own PAW data, which differ from the ground state's."}, "notes": ["The gradients are for atoms at rest. Vzz is the tensor's principal value of largest size. A coupling is the size of eQVzz/h, for the isotope's tabulated quadrupole moment Q (Stone, IAEA, INDC(NDS)-0833, 2021). A site's number counts its element's sites in the structure's order.", "Spin–orbit coupling is left out, which can move the gradients at and beside Ir. In our tests it moved some heavy elements' by next to nothing, and Bi's in Bi₂Se₃ by over half."], "caution": "Some of these results are doubtful; see the notes after them.", "values": {"sites": {"Ru": {"Vzz_1e21_V_per_m2": 5.42, "asymmetry": 0.84, "isotope": "101Ru", "quadrupole_coupling_size_MHz": 60.3, "highest_NQR_line_MHz": 16.4}, "Ir": {"Vzz_1e21_V_per_m2": 19.5, "asymmetry": 0.55, "Vzz_axis": "along a", "isotope": "191Ir", "quadrupole_coupling_size_MHz": 384, "highest_NQR_line_MHz": 201}, "Ge1": {"Vzz_1e21_V_per_m2": -10.9, "asymmetry": 0.86, "isotope": "73Ge", "quadrupole_coupling_size_MHz": 51.8, "highest_NQR_line_MHz": 8.08}, "Ge2": {"Vzz_1e21_V_per_m2": -8.86, "asymmetry": 0.19, "isotope": "73Ge", "quadrupole_coupling_size_MHz": 42.0, "highest_NQR_line_MHz": 6.98}}}, "structure": {"cell": {"a": 3.082, "b": 6.565, "c": 5.889}, "sites": [["Ru", "2a", 0, 0.046, 0], ["Ir", "2b", 0.5, 0.4533, 0.0068], ["Ge", "2a", 0, 0.2986, 0.3119], ["Ge", "2b", 0.5, 0.1883, 0.7009]], "relaxed_in": "r²SCAN", "starting_structure": "a calculated one from the Open Quantum Materials Database"}, "ground_state": {"method": "r²SCAN", "program": "dft", "energy_above_hull_meV_per_atom": 25, "magnetic_order": "none"}, "notes_on_the_results": {"notes": ["By Löwdin's projections in the DFT code, Ir's d orbitals hold 8.06 electrons, and dxy + dx²−y² − (dxz + dyz)/2 − dz² is +0.10, with z along the axis of Vzz. These counts move charge from anions to cations, so they compare only between sites with like neighbours, and to about 0.03 electron. A positive imbalance makes Vzz more positive, but uneven p orbitals, which aren't counted, often outweigh it.", "The gradient at Ir is less sure than the known error says.", "At Ru, Ge1 and Ge2, a coarser mesh of k-points may change the gradient by up to a quarter, or by 0.04 × 10²¹ V/m² where it is small.", "Where the asymmetry is near 1, Vzz's sign and axis say little."]}, "run_times": {"this_property": ["r²SCAN single point with electric field gradients (8 atoms, 3,240 k-points): 4.4 min on 4 vCPUs (Intel Xeon).", "r²SCAN single point with electric field gradients on a coarser k-mesh as a check (8 atoms, 1,584 k-points): 64 s on 4 vCPUs (Intel Xeon).", "r²SCAN single point (8 atoms, 720 k-points): 51 s on 4 vCPUs (AMD EPYC).", "Together these used 25 vCPU-minutes."]}}